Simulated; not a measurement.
{"material": "amorphous Si₉₂O₈ at 2.261 g/cm³", "family": "covalent amorphous films", "design": {"base": "Si", "second": "O", "second_percent": 8, "third": null, "third_percent": 0, "fourth": null, "fourth_percent": 0, "packing": 96}, "nominal_atomic_percent": {"O": 8.0, "Si": 92.0}, "method": "One cell of this glass, which learned potentials quenched from the melt and DFT then relaxed. One cell's values scatter about the glass's. Springs hindered gas molecules from forming while it was hot, and where there is Si they also hinder any O from bonding to C or H. The density is an input. So fast a quench leaves far more dangling bonds than a real film has, and the composition may really crystallise or unmix. VASP then calculated the cells in r²SCAN+rVV10 at one k-point, without spin. A learned potential proposes how the ions follow a strain or a field, and directions in which it slides are pinned. That can leave one cell's modulus a fifth too high. The moduli are Voigt's averages, an upper bound. Neighbours are counted within 0.4 Å of the sum of their covalent radii but not across four-membered rings, and their means are over the atoms other than hydrogen. The mean bond length averages each kind of bond's median, and leaves out bonds to hydrogen. The formation energy is from the elements' crystals and molecules, with no correction. The electrons' responses are plain r²SCAN's. The spectrum is of independent electrons on a finer mesh, with the empty bands raised by HSE06's shift. The index is at 633 nm, from ε∞ in a finite field, with that spectrum's dispersion.", "check_against_measurements": {"summary": "Against measurements on deposited films, at their measured densities, this method's mean error, and its root-mean-square error in a change, were: Young's modulus 15% high and 31% (9 cases, and 4 with no value); index 31% high and 76% (10 cases, and 7 with no value); dielectric constant κ 4% low and 23% (13 cases, and 1 with no value). Over amorphous materials of all sorts, they were 1% high and 2% for 50 bond lengths, and 1% high and 13% for 53 coordination numbers. The index did no better than predicting no change. No formation energy or thermal conductivity was compared.", "properties": {"Young's modulus": {"bar": "missed, with an error in a change of 31%, against a bar of 22% and 143% for predicting no change", "least_change_taken_as_resolved": "37%"}, "dielectric constant κ": {"bar": "missed, with an error in a change of 23%, against a bar of 15% and 40% for predicting no change", "least_change_taken_as_resolved": "27%"}, "mean bond length": {"bar": "missed, with an error in a change of 2.7% among films, against a bar of 2% and 22% for predicting no change", "least_change_taken_as_resolved": "4%"}, "mean coordination number": {"bar": "missed, with an error in a change of 13% (15% among films), against a bar of 10% and 69% for predicting no change", "least_change_taken_as_resolved": "17%"}}, "failed": {"refractive index": "an error in a change of 76%, against a bar of 3.5% and 18% for predicting no change"}}, "atoms_in_the_cell": {"O": 8, "Si": 92}, "density_g_per_cm3": 2.261, "youngs_modulus_gpa": 109.127, "mean_coordination": 3.82, "mean_bond_length_angstrom": 2.308, "formation_energy_ev_per_atom": -0.062, "pressure_gpa": -0.189, "static_dielectric_constant": 13.769, "refractive_index": 4.045, "bulk_modulus_gpa": 75.067, "shear_modulus_gpa": 43.383, "electronic_dielectric_constant": 12.547, "hse06_gap_between_levels_at_gamma_ev": 1.036, "failures": [], "structure_from_the_learned_potential": {"cubic_cell_side_angstrom": 12.582, "positions_angstrom": {"O": [[10.604, 4.131, 8.378], [0.962, 7.605, 7.578], [3.581, 11.374, 12.546], [4.3, 11.264, 2.598], [12.02, 10.785, 1.311], [2.551, 5.484, 7.276], [11.102, 8.862, 7.987], [9.857, 7.09, 6.085]], "Si": [[1.02, 6.184, 1.936], [3.85, 7.657, 9.516], [9.958, 9.995, 8.448], [4.65, 8.418, 0.774], [11.281, 8.853, 3.694], [9.925, 11.993, 11.684], [10.349, 7.992, 1.433], [9.755, 7.376, 4.463], [8.98, 0.566, 9.766], [4.849, 6.486, 4.58], [1.534, 1.928, 1.365], [10.125, 12.314, 7.826], [12.034, 4.801, 3.021], [4.51, 9.793, 8.732], [1.396, 0.274, 2.932], [11.131, 11.01, 4.561], [9.76, 0.113, 1.364], [4.828, 10.012, 6.412], [7.079, 9.831, 5.669], [7.565, 3.821, 4.278], [8.796, 2.707, 10.742], [3.583, 8.17, 5.702], [8.467, 2.539, 6.108], [6.472, 1.803, 7.09], [11.124, 2.533, 12.509], [2.533, 7.092, 7.546], [0.018, 7.779, 10.719], [5.738, 6.2, 9.688], [6.664, 1.495, 0.15], [0.728, 0.84, 5.065], [10.263, 4.401, 9.975], [7.813, 9.38, 7.888], [9.049, 6.347, 10.552], [2.355, 11.476, 11.445], [4.621, 10.782, 1.07], [6.504, 10.745, 9.314], [7.747, 7.099, 8.686], [8.648, 6.144, 6.766], [7.401, 10.241, 11.386], [0.835, 8.233, 3.098], [1.297, 0.902, 11.877], [12.169, 0.141, 8.824], [3.058, 11.437, 3.677], [0.01, 9.255, 1.221], [7.643, 8.163, 4.068], [0.613, 11.092, 5.79], [10.454, 7.874, 11.628], [3.194, 0.758, 7.813], [4.895, 6.576, 2.225], [5.383, 2.914, 1.448], [3.931, 12.152, 5.774], [1.313, 2.757, 10.392], [9.551, 0.412, 5.515], [11.665, 3.893, 5.255], [8.863, 2.312, 0.75], [2.073, 9.531, 4.54], [8.184, 8.927, 1.895], [8.108, 11.299, 2.302], [6.996, 6.187, 11.723], [9.683, 9.905, 10.827], [5.499, 2.768, 3.807], [7.074, 6.046, 5.026], [7.633, 11.9, 4.575], [0.869, 10.839, 8.196], [6.441, 5.043, 1.166], [6.827, 8.347, 0.01], [4.857, 3.981, 9.829], [12.212, 4.196, 11.278], [8.444, 4.277, 2.136], [2.895, 4.253, 11.205], [3.844, 4.383, 4.402], [0.956, 2.872, 6.246], [1.102, 1.795, 8.262], [3.218, 3.445, 0.825], [1.284, 6.059, 11.94], [4.433, 2.804, 7.813], [6.745, 0.528, 9.079], [11.801, 11.969, 2.465], [11.987, 2.651, 2.121], [11.75, 0.624, 11.134], [10.059, 5.918, 2.604], [11.235, 1.738, 4.307], [9.913, 4.182, 6.872], [0.064, 8.627, 8.51], [3.031, 5.171, 2.35], [3.011, 7.832, 11.765], [6.674, 11.742, 0.513], [5.804, 0.769, 5.086], [1.281, 9.387, 11.838], [2.924, 4.067, 6.485], [6.424, 2.341, 10.564], [2.933, 11.413, 9.154]]}}, "structure_relaxed_by_dft": {"cubic_cell_side_angstrom": 12.582, "positions_angstrom": {"O": [[10.619, 4.211, 8.394], [0.945, 7.588, 7.694], [3.65, 11.455, 12.471], [4.279, 11.298, 2.544], [12.292, 10.854, 1.257], [2.487, 5.459, 7.297], [11.102, 8.872, 8.055], [9.901, 7.173, 6.091]], "Si": [[1.028, 6.126, 1.868], [3.894, 7.622, 9.496], [9.941, 9.999, 8.472], [4.577, 8.428, 0.8], [11.265, 8.842, 3.423], [9.929, 11.978, 11.693], [10.133, 7.95, 1.509], [9.813, 7.431, 4.462], [8.966, 0.512, 9.75], [4.83, 6.474, 4.611], [1.5, 1.921, 1.358], [10.112, 12.302, 7.806], [11.995, 4.78, 2.973], [4.504, 9.772, 8.709], [1.405, 0.306, 2.967], [11.078, 10.944, 4.471], [9.759, 0.03, 1.396], [4.794, 9.997, 6.386], [7.055, 9.813, 5.684], [7.521, 3.83, 4.33], [8.849, 2.674, 10.682], [3.534, 8.148, 5.712], [8.449, 2.581, 6.171], [6.458, 1.8, 7.109], [11.067, 2.546, 12.378], [2.514, 7.069, 7.581], [0.016, 7.821, 10.828], [5.788, 6.175, 9.685], [6.667, 1.468, 0.205], [0.658, 0.828, 5.07], [10.292, 4.426, 10.002], [7.812, 9.38, 7.901], [9.075, 6.383, 10.643], [2.447, 11.576, 11.347], [4.631, 10.795, 1.027], [6.481, 10.737, 9.327], [7.794, 7.105, 8.729], [8.702, 6.208, 6.771], [7.359, 10.208, 11.399], [0.853, 8.204, 2.973], [1.301, 0.931, 11.853], [12.15, 0.141, 8.808], [3.053, 11.406, 3.641], [0.634, 9.536, 1.148], [7.64, 8.129, 4.109], [0.556, 11.046, 5.74], [10.462, 7.951, 11.746], [3.178, 0.78, 7.754], [4.876, 6.577, 2.246], [5.362, 2.886, 1.487], [3.9, 12.137, 5.743], [1.36, 2.767, 10.382], [9.472, 0.481, 5.539], [11.648, 3.874, 5.22], [8.846, 2.215, 0.858], [2.045, 9.5, 4.498], [8.021, 8.871, 1.918], [8.091, 11.24, 2.345], [6.987, 6.168, 11.758], [9.619, 9.902, 10.845], [5.465, 2.759, 3.848], [7.061, 6.055, 5.092], [7.618, 11.895, 4.605], [0.858, 10.846, 8.169], [6.421, 5.025, 1.204], [6.732, 8.333, 0.018], [4.905, 3.954, 9.851], [12.271, 4.241, 11.273], [8.417, 4.226, 2.196], [2.946, 4.245, 11.21], [3.805, 4.367, 4.425], [0.937, 2.851, 6.238], [1.087, 1.802, 8.267], [3.212, 3.409, 0.827], [1.345, 6.091, 11.939], [4.447, 2.805, 7.824], [6.723, 0.508, 9.09], [11.844, 11.97, 2.442], [11.889, 2.614, 2.055], [11.758, 0.588, 11.13], [9.988, 5.887, 2.654], [11.171, 1.716, 4.297], [9.923, 4.23, 6.889], [0.064, 8.655, 8.594], [3.032, 5.133, 2.352], [3.045, 7.823, 11.724], [6.698, 11.719, 0.532], [5.786, 0.754, 5.102], [1.439, 9.495, 11.626], [2.902, 4.058, 6.511], [6.458, 2.315, 10.61], [2.951, 11.436, 9.066]]}}, "run_times": ["melt and quenches on learned NEPs in LAMMPS, and an anneal on PET-MAD-S 1.6, 6 runs (100 atoms): 2,484 to 3,308 s each on 4 vCPUs (AMD EPYC).", "r²SCAN+rVV10 relaxation in VASP, 6 runs (100 atoms): 368 to 1,954 s each on 16 vCPUs (AMD EPYC).", "r²SCAN response to a field in VASP, with no result: 195 s on 16 vCPUs (AMD EPYC).", "r²SCAN+rVV10 elastic constants in VASP, 6 runs (100 atoms): 1,213 to 2,177 s each on 16 vCPUs (AMD EPYC, Intel Xeon).", "HSE06 levels in VASP, 4 runs (100 atoms): 141 to 361 s each on 16 vCPUs (AMD EPYC, Intel Xeon).", "r²SCAN optical spectrum in VASP, 4 runs (100 atoms): 528 to 1,384 s each on 16 vCPUs (AMD EPYC, Intel Xeon).", "r²SCAN response to a field in VASP, 3 runs (100 atoms): 1,619 to 2,551 s each on 16 vCPUs (AMD EPYC).", "r²SCAN+rVV10 force constants in VASP, 3 runs (100 atoms): 795 to 1,614 s each on 16 vCPUs (AMD EPYC, Intel Xeon)."]}